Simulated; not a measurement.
{"series": "Capture at the levels of Be_Ga–Mn_Ga in wurtzite GaN", "what_changes": "the charge", "about": "These values are gathered from the members' own records, and the series may have further members that aren't given here. A pair of members is compared in the methods that have both. The methods disagree on it if two put it in opposite orders, each by more than any stated margin, and it's otherwise too close to tell if one is within that margin. Signs are counted likewise. A percentage is null where the mean size is within the margin. Agreement between methods doesn't show that they're right.", "quantities": [{"quantity": "the level above the valence band, in eV", "methods_and_checks": ["DFT, in supercells of 120 to 224 sites, with the screened hybrid HSE06, r²SCAN with 1/ε∞ of exact exchange (DD-r²SCAN), the middle-range hybrid HISS and plain r²SCAN. Each has its own band edges and its own curves, along the line between the two charges' minima. A small v is a vacancy. HSE06's levels passed their lab check, missing 55 measured ones, mostly in Si, Ge and GaN, by 0.13 eV on average (10% of the gap), while HISS's and r²SCAN's failed it. HSE06's differences within a host missed by 0.14 eV, nearly their own mean size, its only three in oxides were about 0.4 eV too shallow, and no gate oxide or silicon nitride was checked."], "members": [{"member": "(+1/0)", "HSE06": 0.97, "DD-r²SCAN": 1.11, "HISS": 0.98, "r²SCAN": 0.87}, {"member": "(0/-1)", "HSE06": 1.32, "DD-r²SCAN": 1.48, "HISS": 1.36, "r²SCAN": 1.23}, {"member": "(-1/-2)", "note": "Its own record has further notes.", "HSE06": 2.14, "DD-r²SCAN": 2.29, "HISS": 2.23, "r²SCAN": 1.93}], "agreement": {"margin": 0.03, "all methods": {"on_each_member's_sign": {"agree": 3, "disagree": 0}, "on_each_pair's_order": {"agree": 3, "disagree": 0}}, "DD-r²SCAN against HSE06": {"on_each_member's_sign": {"agree": 3, "disagree": 0}, "on_each_pair's_order": {"agree": 3, "disagree": 0}, "mean_difference": 0.15, "mean_absolute_difference_as_percent_of_the_mean_size": 10.2, "mean_absolute_difference_in_changes_between_members_as_percent_of_their_mean_size": 1.7}, "HISS against HSE06": {"on_each_member's_sign": {"agree": 3, "disagree": 0}, "on_each_pair's_order": {"agree": 3, "disagree": 0}, "mean_difference": 0.0467, "mean_absolute_difference_as_percent_of_the_mean_size": 3.2, "mean_absolute_difference_in_changes_between_members_as_percent_of_their_mean_size": 6.8}, "r²SCAN against HSE06": {"on_each_member's_sign": {"agree": 3, "disagree": 0}, "on_each_pair's_order": {"agree": 3, "disagree": 0}, "mean_difference": -0.133, "mean_absolute_difference_as_percent_of_the_mean_size": 9.0, "mean_absolute_difference_in_changes_between_members_as_percent_of_their_mean_size": 10.3}}}, {"quantity": "the mean of the two charges' relaxation energies, in eV", "methods_and_checks": ["DFT, in supercells of 120 to 224 sites, with the screened hybrid HSE06, r²SCAN with 1/ε∞ of exact exchange (DD-r²SCAN), the middle-range hybrid HISS and plain r²SCAN. Each has its own band edges and its own curves, along the line between the two charges' minima. A small v is a vacancy. These missed their lab check: 20 in HSE06, mostly in GaN, were too large by 0.17 eV on average (53% of their mean), as an offset and not a factor, though changes within a host were good to 28%."], "members": [{"member": "(+1/0)", "HSE06": 0.74, "DD-r²SCAN": 0.74, "HISS": 0.78, "r²SCAN": 0.65}, {"member": "(0/-1)", "HSE06": 0.72, "DD-r²SCAN": 0.69, "HISS": 0.78, "r²SCAN": 0.63}, {"member": "(-1/-2)", "note": "Its own record has further notes.", "HSE06": 0.68, "DD-r²SCAN": 0.68, "HISS": 0.74, "r²SCAN": 0.6}], "agreement": {"margin": 0.03, "all methods": {"on_each_member's_sign": {"agree": 3, "disagree": 0}, "on_each_pair's_order": {"disagree": 0}}, "DD-r²SCAN against HSE06": {"on_each_member's_sign": {"agree": 3, "disagree": 0}, "on_each_pair's_order": {"disagree": 0}, "mean_difference": -0.01, "mean_absolute_difference_as_percent_of_the_mean_size": 1.4, "mean_absolute_difference_in_changes_between_members_as_percent_of_their_mean_size": 50.0}, "HISS against HSE06": {"on_each_member's_sign": {"agree": 3, "disagree": 0}, "on_each_pair's_order": {"disagree": 0}, "mean_difference": 0.0533, "mean_absolute_difference_as_percent_of_the_mean_size": 7.5, "mean_absolute_difference_in_changes_between_members_as_percent_of_their_mean_size": 33.3}, "r²SCAN against HSE06": {"on_each_member's_sign": {"agree": 3, "disagree": 0}, "on_each_pair's_order": {"disagree": 0}, "mean_difference": -0.0867, "mean_absolute_difference_as_percent_of_the_mean_size": 12.1, "mean_absolute_difference_in_changes_between_members_as_percent_of_their_mean_size": 16.7}}}, {"quantity": "the classical barrier to capturing an electron, in eV, where the level is in the gap and the curves give one under 2.5", "methods_and_checks": ["DFT, in supercells of 120 to 224 sites, with the screened hybrid HSE06, r²SCAN with 1/ε∞ of exact exchange (DD-r²SCAN), the middle-range hybrid HISS and plain r²SCAN. Each has its own band edges and its own curves, along the line between the two charges' minima. A small v is a vacancy. These missed their lab check: half of 16 in HSE06 were 0.12 to 2.3 eV where the measured activation energy is under 0.09, so a high one doesn't show that the real capture is slow."], "members": [{"member": "(+1/0)", "note": "HSE06's, DD-r²SCAN's, HISS's and r²SCAN's rest on an extended curve."}, {"member": "(0/-1)", "note": "HSE06's, DD-r²SCAN's, HISS's and r²SCAN's rest on an extended curve.", "HSE06": 0.43, "DD-r²SCAN": 0.7, "HISS": 1.11, "r²SCAN": 0.07}, {"member": "(-1/-2)", "note": "Its own record has further notes.", "HSE06": 0.04, "DD-r²SCAN": 0.14, "HISS": 0.29, "r²SCAN": 0.01}]}, {"quantity": "the classical barrier to capturing a hole, in eV, where the level is in the gap and the curves give one under 2.5", "methods_and_checks": ["DFT, in supercells of 120 to 224 sites, with the screened hybrid HSE06, r²SCAN with 1/ε∞ of exact exchange (DD-r²SCAN), the middle-range hybrid HISS and plain r²SCAN. Each has its own band edges and its own curves, along the line between the two charges' minima. A small v is a vacancy. These missed their lab check: half of 16 in HSE06 were 0.12 to 2.3 eV where the measured activation energy is under 0.09, so a high one doesn't show that the real capture is slow."], "members": [{"member": "(+1/0)", "HSE06": 0.04, "DD-r²SCAN": 0.11, "HISS": 0.04, "r²SCAN": 0.04}, {"member": "(0/-1)", "note": "HSE06's, DD-r²SCAN's, HISS's and r²SCAN's rest on an extended curve."}, {"member": "(-1/-2)", "note": "Its own record has further notes. HSE06's, DD-r²SCAN's, HISS's and r²SCAN's rest on an extended curve.", "HSE06": 1.5, "DD-r²SCAN": 1.96, "HISS": 1.61}]}]}